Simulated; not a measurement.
{"formula": "ZrTi3Zn", "space_group": "Cmcm", "property": "plasma frequency and Fermi velocity", "method": {"name": "r²SCAN", "program": "The DFT code and BoltzTraP2 26.3.1", "known_error": "In our tests on 28 metals, its plasma frequencies missed the measured ones by 13% in the median and were mostly too high, most of all in the magnets Fe and FeSn, at 1.7 and 2.6 times the measured."}, "notes": ["BoltzTraP2 interpolated the bands from 509 irreducible k-points. The sums over the Fermi surface are at 300 K, without spin–orbit coupling. The plasma frequency is Drude's, unscreened. All electrons are taken to have one mean free path λ, which isn't calculated. Correlations that make electrons heavier are left out.", "These are the figures of the magnetic order that is given, and can change much with that order."], "caution": "The crystal's structure or ground state is in some doubt; see the notes after the results.", "structure": {"cell": {"a": 4.57, "b": 13.763, "c": 5.686}, "sites": [["Zr", "4c", 0, 0.2002, 0.25], ["Ti", "4c", 0, 0.9903, 0.25], ["Ti", "8f", 0, 0.4039, 0.5134], ["Zn", "4c", 0, 0.802, 0.25]], "relaxed_in": "r²SCAN", "starting_structure": "a calculated one from the Alexandria database"}, "values": {"plasma_frequency_eV": 2.35, "rms_fermi_velocity_1e5_m_per_s": 2.13, "resistivity_times_mean_free_path_1e-16_ohm_m2": 20.5, "lowest_plasma_frequency_eV": 2.01, "highest_plasma_frequency_eV": 2.7, "resistivity_times_mean_free_path_along_best_axis_1e-16_ohm_m2": 15.5, "resistivity_times_mean_free_path_along_worst_axis_1e-16_ohm_m2": 27.2, "spin_polarisation_of_current_percent": 16}, "ground_state": {"method": "r²SCAN", "program": "dft", "energy_above_hull_meV_per_atom": 48, "magnetic_order": "ferrimagnetic"}, "notes_on_the_results": {"notes": ["The plasma frequency is 2.70 eV along a, 2.28 along b and 2.01 along c, with a root mean square of 2.35.", "The resistivity times λ is 15.5 × 10⁻¹⁶ Ω m² along a, 22.4 along b and 27.2 along c, with a harmonic mean of 20.5.", "The mean plasma frequency is 1.79 eV for the majority spin and 1.52 eV for the minority spin, which add in squares. In these sums the two spins have 0.51 and 0.32 states per eV and atom, with root-mean-square velocities of 2.08 and 2.21 × 10⁵ m/s. With one relaxation time, the current's spin polarisation is 16%, in favour of the majority spin.", "The remaining notes are on the crystal's structure and ground state.", "DFT often gives a metal weak moments that the real one lacks, so this one's may not be real."]}, "run_times": {"this_property": ["r²SCAN single point with band energies, 5 runs (10 atoms, 480 k-points, spin-polarised): from 20 s (bands at 80 k-points) to 37 s (bands at 320 k-points) on 16 vCPUs (AMD EPYC), summing to 2.4 min.", "BoltzTraP2, band interpolation and Boltzmann transport, 3 runs (10 atoms): from 7 s (17 bands, 80 irreducible k-points) to 10 s (20 bands, 509 irreducible k-points) on 4 vCPUs (AMD EPYC), summing to 24 s.", "Together these used 40 vCPU-minutes."]}}